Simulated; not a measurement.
{"material": "ZrGa on CdZnTe₂(110)", "family": "metallic compounds on III–V and II–VI semiconductors", "design": {"semiconductor": "CdZnTe2", "face": "(110)", "contact": "ZrGa"}, "name": "ZrGa on CdZnTe₂(110)", "semiconductor": "CdZnTe2", "semiconductor_face": "(110)", "contact": "ZrGa", "contact_structure": "relaxed from COD 1522708", "contact_space_group": "I4_1/amd", "spin": "none, so any magnetic order is left out", "terminating_element": null, "segregated_element": null, "method": "Periodic cells of alternating semiconductor and contact, each with two interfaces and its own orientation of the contact, which takes the strain. The learned potential PET-MAD chose each cell's endings and arrangement. Our DFT code then relaxed all but the semiconductor's middle in r²SCAN (PAW, 480 eV). A barrier joins r²SCAN's Fermi level to the bulk's HSE06 band edges through the electrostatic potential in that middle, with spin–orbit coupling in the valence edge. It and the interface energy are means of the cell's two interfaces. The interface energy is against the bulk semiconductor and the strained contact, whose strain energy is the learned potential's, at the chemical potentials given, which are in the middle of any range that is left free, and against the pure element for any added atoms. That with no reservoir has each cell at the potentials that favour it least, of those that the two crystals allow with the difference between the two mixed elements held as given. A relaxation has settled once its forces are under 0.12 eV/Å and the next step promises under 0.03 eV, or once they are under 0.35 eV/Å and two steps have gained under 0.03 eV.", "check_against_measurements": {"summary": "This method failed its comparison with measurements on such contacts. Against 47 published barriers of cleanly laid contacts on III–V crystals, nearly all pure metals and two on an antimony-covered face, it was 0.30 eV off (root mean square), and 0.19 eV too low on average. The difference between two contacts on one crystal was 0.22 eV off, which is worse than the 0.17 eV of predicting none, though the difference between two semiconductors under one metal did beat that. These compounds, the ordered alloys and interface energies are unchecked. So these values are this method's, and aren't known to be a real contact's.", "properties": {}}, "notes": ["with one cell, the barrier is that of the arrangement found, and another search could give a different one", "every interface is clean and at 0 K; the search lets the outer 3 to 4 Å of each crystal mix, which for a reactive metal can take up most or all of the contact, as that may be only 11 Å thick", "the search is short and can miss the lowest arrangement, and the barriers have no image lowering or band bending", "the k-mesh is shifted to leave out the zone's centre, so states at a band's very edge aren't sampled; a negative barrier means that the Fermi level lies in the band, and its size is rough", "VASP supplied the band edges' small steps from the k-mesh to the true extrema, and the spin–orbit shift", "the two mixed elements' chemical potentials differ as the energies of formation of CdTe and ZnTe do, or as nearly as the contact allows", "CdZnTe₂ is an ordered crystal, which stands for the alloy with equal parts", "a parent compound's calculated gap is 0.2 to 0.4 eV too narrow, so this crystal's is probably narrower than the real alloy's", "the comparison with measurements above has no II–VI crystal; in a separate one, electron barriers on ZnS, ZnTe and CdTe were nearly 0.4 eV too low"], "caution": "Some of these results are doubtful; see the notes after them.", "electron_barrier_eV": 0.39, "hole_barrier_eV": 1.09, "hse06_band_gap_eV": 1.48, "interface_energy_J_per_m2": 0.28, "interface_energy_with_no_reservoir_J_per_m2": 1.36, "values_are": "means over the cells", "cells_without_a_result": 0, "barrier_standard_error_eV": 0.14, "barrier_standard_error_is": "from the 0.14 eV by which such a contact's cells usually scatter", "chemical_potentials_against_the_elements_eV": {"Cd": -0.56, "Zn": -0.56, "Te": -0.56, "Zr": -0.73, "Ga": -0.73}, "cells": [{"contact_face": "(001)", "contact_strains_percent": [0.5, -5.6], "area_angstrom2": 85.5, "formula": "Cd17Ga36Te38Zn16Zr48", "electron_barrier_eV": 0.39, "hole_barrier_eV": 1.09, "interface_energy_J_per_m2": 0.28, "rough_electron_barriers_at_the_semiconductors_upper_and_lower_faces_from_the_field_in_its_middle_eV": [0.45, 0.32], "depth_of_the_deepest_atom_whose_bonding_differs_from_the_bulks_angstrom": 5.0, "k_mesh": [4, 2, 1], "largest_force_eV_per_angstrom": 0.118, "relaxation_settled": true, "thickest_mixed_layer_angstrom": 0.0, "contact_atoms": 84, "contact_atoms_over_3.6_angstrom_from_the_semiconductors": 60, "structure_from_the_learned_potential": {"lattice_angstrom": [[4.468, 6.376, 0.0], [-8.936, 6.376, 0.0], [-0.144, -0.322, 45.481]], "species": ["Ga", "Ga", "Ga", "Ga", "Ga", "Ga", "Zr", "Zr", "Zr", "Zr", "Zr", "Zr", "Zr", "Zr", "Zr", "Zr", "Zr", "Zr", "Zn", "Te", "Te", "Te", "Te", "Te", "Cd", "Cd", "Te", "Cd", "Zn", "Te", "Zn", "Te", "Zn", "Te", "Te", "Cd", "Te", "Cd", "Te", "Cd", "Zn", "Te", "Zn", "Te", "Zn", "Te", "Te", "Cd", "Te", "Cd", "Te", "Cd", "Zn", "Te", "Zn", "Te", "Zn", "Te", "Te", "Cd", "Te", "Cd", "Te", "Cd", "Zn", "Te", "Zn", "Te", "Zn", "Te", "Te", "Cd", "Te", "Cd", "Te", "Cd", "Zn", "Zn", "Zn", "Te", "Te", "Te", "Te", "Cd", "Cd", "Te", "Te", "Te", "Te", "Zr", "Zr", "Zr", "Zr", "Zr", "Zr", "Zr", "Zr", "Zr", "Zr", "Zr", "Zr", "Ga", "Ga", "Ga", "Ga", "Ga", "Ga", "Ga", "Ga", "Ga", "Ga", "Ga", "Ga", "Zr", "Zr", "Zr", "Zr", "Zr", "Zr", "Zr", "Zr", "Zr", "Zr", "Zr", "Zr", "Ga", "Ga", "Ga", "Ga", "Ga", "Ga", "Ga", "Ga", "Ga", "Ga", "Ga", "Ga", "Zr", "Zr", "Zr", "Zr", "Zr", "Zr", "Zr", "Zr", "Zr", "Zr", "Zr", "Zr", "Ga", "Ga", "Ga", "Ga", "Ga", "Ga"], "cartesian_positions_angstrom": [[-8.242, 6.506, -16.112], [-5.27, 4.379, -16.101], [-2.288, 2.258, -16.087], [-6.014, 9.693, -16.092], [-3.031, 7.571, -16.083], [-0.055, 5.449, -16.036], [2.561, 5.976, -15.296], [-2.665, 4.912, -15.29], [-5.644, 7.037, -15.279], [-3.408, 10.228, -15.251], [-0.428, 8.107, -15.236], [0.319, 2.786, -15.234], [-8.223, 6.471, -13.358], [-5.311, 4.367, -13.344], [-2.273, 2.238, -13.311], [-3.02, 7.593, -13.305], [-6.024, 9.68, -13.306], [-0.048, 5.516, -13.196], [0.313, 2.769, -12.427], [-2.709, 4.906, -12.264], [2.613, 5.966, -12.246], [-5.636, 7.014, -12.19], [-3.428, 10.214, -12.108], [-0.416, 8.171, -12.095], [-1.472, 2.511, -10.363], [-6.828, 9.437, -10.331], [0.001, 4.95, -9.886], [-4.849, 4.533, -9.608], [-4.341, 6.417, -7.758], [-2.284, 8.064, -8.025], [-8.95, 6.831, -7.303], [-6.648, 7.881, -7.918], [-0.222, 6.456, -7.749], [2.15, 7.87, -7.866], [-4.468, 4.912, -5.585], [-2.234, 9.564, -5.585], [-4.468, 11.288, -5.585], [2.234, 3.188, -5.585], [0.0, 4.912, -5.585], [-2.234, 3.188, -5.585], [-4.468, 6.376, -3.351], [-2.234, 7.841, -3.351], [-8.936, 6.376, -3.351], [-6.702, 7.841, -3.351], [0.0, 6.376, -3.351], [2.234, 7.841, -3.351], [-4.468, 4.912, -1.117], [-2.234, 9.564, -1.117], [-4.468, 11.288, -1.117], [2.234, 3.188, -1.117], [0.0, 4.912, -1.117], [-2.234, 3.188, -1.117], [-4.468, 6.376, 1.117], [-2.234, 7.841, 1.117], [-8.936, 6.376, 1.117], [-6.702, 7.841, 1.117], [0.0, 6.376, 1.117], [2.234, 7.841, 1.117], [-4.468, 4.912, 3.351], [-2.234, 9.564, 3.351], [-4.468, 11.288, 3.351], [2.234, 3.188, 3.351], [0.0, 4.912, 3.351], [-2.234, 3.188, 3.351], [-4.468, 6.376, 5.585], [-2.234, 7.841, 5.585], [-8.936, 6.376, 5.585], [-6.702, 7.841, 5.585], [0.0, 6.376, 5.585], [2.234, 7.841, 5.585], [-4.517, 4.828, 7.803], [-2.228, 9.353, 8.009], [-4.333, 11.271, 7.75], [2.3, 3.336, 7.69], [-0.056, 4.842, 7.718], [-2.276, 3.068, 7.927], [0.09, 6.626, 9.588], [-8.697, 6.515, 9.833], [-4.913, 6.344, 9.942], [-2.127, 1.395, 10.195], [-2.311, 7.512, 10.302], [-6.716, 8.325, 10.147], [-6.866, 5.012, 11.408], [-2.076, 8.836, 12.881], [-7.228, 7.736, 13.042], [-1.313, 3.497, 13.456], [0.884, 6.743, 13.483], [-5.114, 10.904, 13.51], [-4.25, 5.711, 13.55], [-6.912, 5.074, 14.514], [-0.951, 0.839, 14.613], [-3.932, 3.022, 14.626], [1.253, 4.043, 14.638], [-1.678, 6.194, 14.647], [-4.655, 8.317, 14.674], [-7.267, 7.765, 16.451], [-2.073, 8.831, 16.479], [0.914, 6.714, 16.554], [-1.32, 3.512, 16.546], [-5.046, 10.947, 16.557], [-4.299, 5.654, 16.576], [-6.906, 5.113, 17.34], [-0.93, 0.856, 17.373], [-3.935, 2.991, 17.381], [1.287, 4.039, 17.386], [-1.687, 6.18, 17.394], [-4.673, 8.302, 17.399], [-0.583, 7.777, 18.969], [2.402, 5.645, 18.958], [-3.54, 9.895, 18.955], [-2.805, 4.58, 18.967], [0.181, 2.448, 18.962], [-5.806, 6.71, 18.955], [-3.191, 7.235, 19.749], [-0.201, 5.113, 19.746], [-6.152, 9.371, 19.751], [-5.413, 4.062, 19.742], [-2.434, 1.924, 19.738], [-8.398, 6.166, 19.745], [-0.575, 7.772, 21.832], [2.404, 5.646, 21.83], [-3.554, 9.898, 21.83], [-2.809, 4.585, 21.833], [0.17, 2.459, 21.83], [-5.788, 6.71, 21.829], [-3.18, 7.242, 22.558], [-0.202, 5.117, 22.557], [-6.159, 9.367, 22.559], [-5.414, 4.053, 22.554], [-2.436, 1.928, 22.552], [-8.393, 6.179, 22.555], [-1.69, 6.18, 24.218], [1.287, 4.054, 24.218], [-4.669, 8.304, 24.216], [-3.924, 2.991, 24.213], [-0.947, 0.866, 24.214], [-6.903, 5.116, 24.212], [-2.062, 8.836, 24.94], [0.915, 6.712, 24.942], [-5.042, 10.962, 24.936], [-4.297, 5.648, 24.939], [-1.319, 3.524, 24.941], [-7.276, 7.773, 24.934], [-4.665, 8.305, 27.028], [-1.688, 6.18, 27.037], [1.29, 4.064, 27.033], [-6.898, 5.118, 27.023], [-3.918, 2.995, 27.028], [-0.95, 0.867, 27.027], [-4.293, 5.652, 27.802], [-1.307, 3.529, 27.81], [-7.274, 7.781, 27.793], [-2.058, 8.837, 27.806], [0.911, 6.714, 27.816], [-5.034, 10.96, 27.797]]}, "structure_relaxed_in_r2scan": {"lattice_angstrom": [[4.468, 6.376, 0.0], [-8.936, 6.376, 0.0], [-0.148, -0.312, 45.445]], "species": ["Ga", "Ga", "Ga", "Ga", "Ga", "Ga", "Zr", "Zr", "Zr", "Zr", "Zr", "Zr", "Zr", "Zr", "Zr", "Zr", "Zr", "Zr", "Zn", "Te", "Te", "Te", "Te", "Te", "Cd", "Cd", "Te", "Cd", "Zn", "Te", "Zn", "Te", "Zn", "Te", "Te", "Cd", "Te", "Cd", "Te", "Cd", "Zn", "Te", "Zn", "Te", "Zn", "Te", "Te", "Cd", "Te", "Cd", "Te", "Cd", "Zn", "Te", "Zn", "Te", "Zn", "Te", "Te", "Cd", "Te", "Cd", "Te", "Cd", "Zn", "Te", "Zn", "Te", "Zn", "Te", "Te", "Cd", "Te", "Cd", "Te", "Cd", "Zn", "Zn", "Zn", "Te", "Te", "Te", "Te", "Cd", "Cd", "Te", "Te", "Te", "Te", "Zr", "Zr", "Zr", "Zr", "Zr", "Zr", "Zr", "Zr", "Zr", "Zr", "Zr", "Zr", "Ga", "Ga", "Ga", "Ga", "Ga", "Ga", "Ga", "Ga", "Ga", "Ga", "Ga", "Ga", "Zr", "Zr", "Zr", "Zr", "Zr", "Zr", "Zr", "Zr", "Zr", "Zr", "Zr", "Zr", "Ga", "Ga", "Ga", "Ga", "Ga", "Ga", "Ga", "Ga", "Ga", "Ga", "Ga", "Ga", "Zr", "Zr", "Zr", "Zr", "Zr", "Zr", "Zr", "Zr", "Zr", "Zr", "Zr", "Zr", "Ga", "Ga", "Ga", "Ga", "Ga", "Ga"], "cartesian_positions_angstrom": [[-8.247, 6.496, -16.126], [-5.263, 4.357, -16.118], [-2.282, 2.239, -16.088], [-6.011, 9.676, -16.096], [-3.035, 7.561, -16.103], [-0.046, 5.425, -16.065], [2.559, 5.956, -15.299], [-2.654, 4.904, -15.318], [-5.645, 7.012, -15.313], [-3.398, 10.213, -15.281], [-0.432, 8.08, -15.267], [0.325, 2.774, -15.221], [-8.238, 6.448, -13.39], [-5.283, 4.346, -13.389], [-2.241, 2.231, -13.318], [-3.033, 7.568, -13.353], [-6.031, 9.655, -13.316], [-0.036, 5.455, -13.246], [0.329, 2.73, -12.431], [-2.694, 4.899, -12.275], [2.605, 5.938, -12.253], [-5.649, 6.978, -12.231], [-3.415, 10.19, -12.133], [-0.407, 8.139, -12.133], [-1.417, 2.552, -10.353], [-6.928, 9.466, -10.344], [-0.017, 5.027, -9.827], [-4.818, 4.485, -9.57], [-4.347, 6.423, -7.762], [-2.312, 8.086, -8.027], [-8.953, 6.86, -7.289], [-6.649, 7.883, -7.916], [-0.25, 6.487, -7.721], [2.152, 7.887, -7.859], [-4.468, 4.912, -5.585], [-2.234, 9.564, -5.585], [-4.468, 11.288, -5.585], [2.234, 3.188, -5.585], [0.0, 4.912, -5.585], [-2.234, 3.188, -5.585], [-4.468, 6.376, -3.351], [-2.234, 7.841, -3.351], [-8.936, 6.376, -3.351], [-6.702, 7.841, -3.351], [0.0, 6.376, -3.351], [2.234, 7.841, -3.351], [-4.468, 4.912, -1.117], [-2.234, 9.564, -1.117], [-4.468, 11.288, -1.117], [2.234, 3.188, -1.117], [0.0, 4.912, -1.117], [-2.234, 3.188, -1.117], [-4.468, 6.376, 1.117], [-2.234, 7.841, 1.117], [-8.936, 6.376, 1.117], [-6.702, 7.841, 1.117], [0.0, 6.376, 1.117], [2.234, 7.841, 1.117], [-4.468, 4.912, 3.351], [-2.234, 9.564, 3.351], [-4.468, 11.288, 3.351], [2.234, 3.188, 3.351], [0.0, 4.912, 3.351], [-2.234, 3.188, 3.351], [-4.468, 6.376, 5.585], [-2.234, 7.841, 5.585], [-8.936, 6.376, 5.585], [-6.702, 7.841, 5.585], [0.0, 6.376, 5.585], [2.234, 7.841, 5.585], [-4.519, 4.834, 7.803], [-2.222, 9.346, 8.032], [-4.335, 11.26, 7.738], [2.286, 3.328, 7.711], [-0.068, 4.845, 7.714], [-2.283, 3.062, 7.946], [0.076, 6.65, 9.58], [-8.686, 6.52, 9.818], [-4.938, 6.34, 9.963], [-2.129, 1.384, 10.195], [-2.314, 7.533, 10.306], [-6.729, 8.325, 10.169], [-6.867, 5.021, 11.44], [-2.017, 8.786, 13.032], [-7.28, 7.777, 13.16], [-1.244, 3.456, 13.459], [0.834, 6.786, 13.492], [-5.11, 10.887, 13.521], [-4.241, 5.725, 13.568], [-6.901, 5.072, 14.506], [-1.002, 0.801, 14.639], [-3.865, 3.054, 14.656], [1.264, 4.106, 14.676], [-1.672, 6.138, 14.681], [-4.654, 8.311, 14.697], [-7.271, 7.765, 16.409], [-2.063, 8.832, 16.428], [0.912, 6.709, 16.583], [-1.31, 3.515, 16.576], [-5.04, 10.95, 16.579], [-4.294, 5.652, 16.603], [-6.902, 5.113, 17.348], [-0.926, 0.858, 17.395], [-3.935, 2.988, 17.404], [1.294, 4.031, 17.412], [-1.69, 6.189, 17.417], [-4.673, 8.303, 17.414], [-0.58, 7.775, 18.979], [2.407, 5.645, 18.973], [-3.534, 9.899, 18.959], [-2.802, 4.579, 18.982], [0.179, 2.449, 18.974], [-5.804, 6.703, 18.96], [-3.194, 7.236, 19.742], [-0.195, 5.112, 19.739], [-6.143, 9.369, 19.749], [-5.408, 4.058, 19.74], [-2.433, 1.922, 19.734], [-8.398, 6.167, 19.746], [-0.575, 7.773, 21.834], [2.405, 5.646, 21.833], [-3.546, 9.893, 21.824], [-2.802, 4.58, 21.84], [0.173, 2.457, 21.833], [-5.789, 6.711, 21.83], [-3.179, 7.237, 22.55], [-0.199, 5.116, 22.549], [-6.156, 9.367, 22.549], [-5.41, 4.053, 22.548], [-2.434, 1.925, 22.546], [-8.392, 6.175, 22.546], [-1.688, 6.177, 24.198], [1.29, 4.053, 24.193], [-4.667, 8.303, 24.192], [-3.921, 2.989, 24.195], [-0.946, 0.862, 24.191], [-6.902, 5.115, 24.192], [-2.059, 8.836, 24.901], [0.913, 6.71, 24.92], [-5.038, 10.956, 24.908], [-4.297, 5.647, 24.898], [-1.312, 3.519, 24.911], [-7.275, 7.773, 24.9], [-4.669, 8.306, 27.002], [-1.684, 6.172, 27.013], [1.291, 4.064, 26.995], [-6.906, 5.116, 27.002], [-3.915, 2.984, 27.01], [-0.95, 0.854, 26.99], [-4.294, 5.648, 27.745], [-1.31, 3.521, 27.766], [-7.273, 7.778, 27.75], [-2.059, 8.832, 27.755], [0.913, 6.708, 27.772], [-5.04, 10.953, 27.755]]}}], "notes_on_the_results": {"notes": ["in cell 1 the two interfaces together are rich in the semiconductor's anions, as the search could choose among a face's endings and add atoms; a real contact with fewer to draw on could have another barrier", "the search could add or remove atoms at the chemical potentials given, as if from a reservoir, and the interface energy includes what that gained; had the two crystals been their only source, with pure elements left over or the alloy's proportions shifted, the same cells would give 1.36 J/m², or less if those elements reacted in turn"]}, "run_times": ["structure search with the learned potential PET-MAD (155 atoms): 890 s on 16 vCPUs (AMD EPYC).", "r²SCAN relaxation in our DFT code (155 atoms): 264 s on 16 vCPUs (AMD EPYC).", "r²SCAN single point in our DFT code (155 atoms): 309 s on 60 vCPUs (AMD EPYC)."]}